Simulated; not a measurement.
{"formula": "SrCaCuGe2Si", "space_group": "Fmmm", "property": "Bader charges", "method": {"name": "r²SCAN, with Bader's analysis of the density", "program": "our DFT code", "known_error": "In our tests on over 100 crystals, our DFT code's and VASP's mean charges of an element differed by 0.01 e in the median, and by about 0.3 e at most, in perchlorates, where our DFT code's match a calculation with all the electrons."}, "notes": ["A Bader charge is not an oxidation state: in a salt it's usually smaller, and in an alloy it also counts how the atoms share the space.", "Our own script averages the atoms' charges, and gives any maximum of the density on a bond between two like atoms of a non-metal or metalloid to those atoms.", "Electrons between the atoms, as in an electride, count as an atom's unless the density has a maximum there."], "structure": {"cell": {"a": 8.247, "b": 9.026, "c": 14.378}, "sites": [["Sr", "8f", 0.25, 0.25, 0.25], ["Ca", "8h", 0, 0.2432, 0], ["Cu", "8i", 0, 0, 0.329], ["Ge", "16n", 0.244, 0, 0.4152], ["Si", "8i", 0, 0, 0.1673]], "relaxed_in": "r²SCAN", "starting_structure": "a calculated one from the Open Quantum Materials Database"}, "values": {"mean_charges_e": {"Sr": 1.38, "Ca": 1.41, "Cu": -0.43, "Ge": -0.87, "Si": -0.63}, "mean_basin_volumes_Å3": {"Sr": 18.9, "Ca": 15.1, "Cu": 19.9, "Ge": 27.3, "Si": 25.3}}, "ground_state": {"method": "r²SCAN", "program": "our DFT code", "energy_above_hull_meV_per_atom": 27, "magnetic_order": "none"}, "run_times": {"this_property": ["Our DFT code, r²SCAN single point with Bader charges (12 atoms, 360 k-points): 30 s on 16 vCPUs (Intel Xeon)."]}}